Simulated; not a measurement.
{"material": "monolayer α-In₂Se₃ (tetrahedral In down) on Cr(100)", "family": "contacts to monolayer semiconductors", "design": {"channel": "tetra-down-In2Se3", "contact": "Cr", "face": "(100)"}, "system": "monolayer α-In₂Se₃ (tetrahedral In down) on Cr(100)", "channel": "α-In₂Se₃ (tetrahedral In down)", "contact": "Cr", "contact_structure": "bcc", "contact_face": "(100)", "method": "One unstrained sheet on a slab of the contact, relaxed in r²SCAN+rVV10 by our DFT code, with 0.1 eV of Gaussian smearing, from a structure that the learned potential PET-MAD had chosen and relaxed. The free sheet's HSE06 band edges, with spin–orbit shifts from r²SCAN in VASP, are placed by the electrostatic potential at the sheet's innermost atoms. The values are the cells' weighted mean.", "check_against_measurements": {"summary": "Against published spectra of 18 monolayers on clean conductors (such as those of Bruix et al.), hole barriers were 0.20 eV off (root mean square, and 0.64 at worst), and the change from one channel to another 0.13 eV off, while three monolayer transistors' electron barriers (Xing et al. and Liu et al.) were 0.16 to 0.63 eV under the calculated ones. The change from one contact to another is much less sure: in those spectra it was 0.23 eV off, no better than predicting no change (0.20), and in devices, mostly of thicker flakes that were calculated as one sheet, it was 0.34 eV off against 0.42, a gain that rests on one laboratory's series, with only 5 of 14 large calculated changes measured at half their size or more. One more measured contact gave no result, as its relaxation didn't settle. A later comparison, with one spectrum each of MoSSe, WSSe, PtTe₂, phosphorene, arsenene and PbI₂ (such as that of Sakano et al.), was worse: their hole barriers were 0.38 eV off (0.73 for phosphorene), and a change of channel 0.41 eV, against 0.73 for predicting none. Beyond those, only the dichalcogenides of Mo and W, PtSe₂, InSe and GaSe were compared. The other properties, the metallic compounds and most of the other contacts weren't.", "properties": {"electron barrier": {"bar": "missed, with an error of 0.23 eV in a change of contact in spectra, against 0.20 for predicting no change, though it met the bar in devices and, over all the spectra, for a change of channel", "least_change_taken_as_resolved": "0.45 eV"}, "hole barrier": {"bar": "missed, with an error of 0.23 eV in a change of contact in spectra, against 0.20 for predicting no change, though it met the bar in devices and, over all the spectra, for a change of channel", "least_change_taken_as_resolved": "0.45 eV"}}, "failed": {"a barrier's change between two contacts, against spectra": "an error in a change of 0.23 eV, against a bar of 0.40 and 0.20 for predicting no change, though it beat that against devices"}}, "limits": "This is an ideal, clean and static contact to an undoped sheet, unlike a metal that is evaporated straight onto one. The free sheet's edges are moved rigidly, which leaves out the contact's screening of the gap and the mixing of their states. Barriers read from transistors can be far lower. Only pure Fe, Co and Ni have spin, and no charge density wave is looked for, though a contact's free top layer can relax into one. The sheet can shift one thin slab's work function by up to about 0.3 eV.", "notes": ["its edges are moved with the potential at its middle, so once carriers enter a band that lies on one side, the barriers can be off by about 0.3 eV"], "caution": "Some of these results are doubtful; see the notes after them.", "definitions": "The electron barrier is the sheet's conduction edge less the Fermi level, and the hole barrier the Fermi level less its valence edge. The spacing is between the two facing planes of atoms. The work of separation parts the two without letting either relax.", "free_sheet": {"structure": "α", "lattice_A": [4.028, 4.028], "ionisation_energy_eV": 5.498, "electron_affinity_eV": 3.96}, "values": {"electron_barrier_eV": 0.286, "hole_barrier_eV": 1.251, "work_function_of_slab_underside_eV": 4.171, "vacuum_level_change_on_adding_sheet_eV": 1.024, "rigid_work_of_separation_J_per_m2": 5.495, "spacing_between_outer_planes_A": 1.603}, "cells": [{"contact_thickness": "6 planes", "contact_strains": [0.0089, -0.0291], "area_A2": 70.25, "weight": 0.5, "values": {"electron_barrier_eV": 0.409, "hole_barrier_eV": 1.129, "work_function_of_slab_underside_eV": 4.157, "vacuum_level_change_on_adding_sheet_eV": 1.045, "rigid_work_of_separation_J_per_m2": 5.884, "spacing_between_outer_planes_A": 1.519}, "largest_force_eV_per_A": 0.033, "structure_from_learned_potential": {"cell_A": [[4.028, 0.0, 0.0], [-2.014, 17.441, 0.0], [0.0, 0.0, 30.527]], "symbols": ["Se", "In", "Se", "In", "Se", "Se", "In", "Se", "In", "Se", "Se", "In", "Se", "In", "Se", "Se", "In", "Se", "In", "Se", "Se", "In", "Se", "In", "Se", "Cr", "Cr", "Cr", "Cr", "Cr", "Cr", "Cr", "Cr", "Cr", "Cr", "Cr", "Cr", "Cr", "Cr", "Cr", "Cr", "Cr", "Cr", "Cr", "Cr", "Cr", "Cr", "Cr", "Cr", "Cr", "Cr", "Cr", "Cr", "Cr", "Cr", "Cr", "Cr", "Cr", "Cr", "Cr", "Cr", "Cr", "Cr", "Cr", "Cr", "Cr", "Cr", "Cr", "Cr", "Cr", "Cr", "Cr", "Cr", "Cr", "Cr", "Cr", "Cr", "Cr", "Cr"], "positions_A": [[2.033, 3.558, 15.561], [1.015, 7.247, 18.122], [3.017, 6.13, 19.497], [4.938, 4.383, 22.319], [2.931, 3.248, 23.527], [4.081, 6.159, 15.579], [6.246, 9.916, 17.792], [4.236, 9.714, 19.834], [7.028, 7.994, 21.531], [5.004, 6.919, 22.903], [4.01, 9.73, 15.405], [1.6, 12.829, 18.006], [3.564, 13.282, 20.057], [4.588, 11.536, 21.976], [2.589, 10.263, 23.105], [4.051, 13.521, 15.458], [6.71, 15.639, 18.024], [4.697, 17.001, 19.255], [7.078, 14.926, 22.138], [5.057, 13.814, 23.414], [3.96, 17.362, 15.436], [1.635, 19.294, 17.66], [2.965, 20.263, 20.189], [4.913, 18.777, 21.512], [2.886, 17.412, 22.751], [1.993, 1.896, 13.874], [-0.029, -0.009, 13.93], [2.022, 5.672, 14.071], [-0.004, 4.031, 14.055], [2.015, 9.702, 13.904], [0.004, 7.78, 13.862], [2.019, 13.562, 13.941], [-0.002, 11.638, 13.868], [-0.012, 15.448, 13.879], [1.998, -0.017, 12.528], [2.005, 15.495, 12.625], [2.015, 3.883, 12.578], [-0.01, 1.934, 12.631], [2.021, 7.762, 12.62], [0.009, 5.812, 12.572], [2.015, 11.636, 12.616], [0.002, 9.703, 12.509], [0.001, 13.564, 12.504], [0.0, 15.503, 11.106], [2.014, 13.565, 11.106], [2.014, 1.938, 11.106], [0.0, 0.0, 11.106], [2.014, 5.814, 11.106], [0.0, 3.876, 11.106], [2.014, 9.69, 11.106], [0.0, 7.752, 11.106], [0.0, 11.627, 11.106], [0.0, 13.565, 9.739], [2.014, 11.627, 9.739], [2.014, 0.0, 9.739], [2.014, 15.503, 9.739], [2.014, 3.876, 9.739], [0.0, 1.938, 9.739], [2.014, 7.752, 9.739], [0.0, 5.814, 9.739], [0.0, 9.69, 9.739], [0.0, 11.627, 8.188], [2.014, 9.69, 8.188], [0.0, 15.503, 8.188], [2.014, 13.565, 8.188], [2.014, 1.938, 8.188], [0.0, 0.0, 8.188], [2.014, 5.814, 8.188], [0.0, 3.876, 8.188], [0.0, 7.752, 8.188], [0.0, 9.69, 7.0], [2.014, 7.752, 7.0], [0.0, 13.565, 7.0], [2.014, 11.627, 7.0], [2.014, 0.0, 7.0], [2.014, 15.503, 7.0], [2.014, 3.876, 7.0], [0.0, 1.938, 7.0], [0.0, 5.814, 7.0]]}, "structure_after_dft": {"cell_A": [[4.028, 0.0, 0.0], [-2.014, 17.441, 0.0], [0.0, 0.0, 30.527]], "symbols": ["Se", "In", "Se", "In", "Se", "Se", "In", "Se", "In", "Se", "Se", "In", "Se", "In", "Se", "Se", "In", "Se", "In", "Se", "Se", "In", "Se", "In", "Se", "Cr", "Cr", "Cr", "Cr", "Cr", "Cr", "Cr", "Cr", "Cr", "Cr", "Cr", "Cr", "Cr", "Cr", "Cr", "Cr", "Cr", "Cr", "Cr", "Cr", "Cr", "Cr", "Cr", "Cr", "Cr", "Cr", "Cr", "Cr", "Cr", "Cr", "Cr", "Cr", "Cr", "Cr", "Cr", "Cr", "Cr", "Cr", "Cr", "Cr", "Cr", "Cr", "Cr", "Cr", "Cr", "Cr", "Cr", "Cr", "Cr", "Cr", "Cr", "Cr", "Cr", "Cr"], "positions_A": [[2.003, 3.552, 15.37], [1.559, 7.271, 17.956], [3.55, 6.029, 19.386], [5.519, 4.136, 22.376], [3.512, 2.939, 23.541], [4.072, 6.136, 15.496], [6.817, 10.15, 17.959], [4.842, 9.578, 19.868], [7.527, 7.708, 21.478], [5.503, 6.661, 22.898], [4.037, 9.72, 15.318], [2.065, 13.12, 18.124], [4.022, 13.186, 20.268], [5.071, 11.29, 22.022], [3.08, 9.934, 23.066], [4.046, 13.601, 15.242], [7.563, 15.772, 18.045], [5.548, 17.174, 19.138], [7.543, 14.575, 22.439], [5.532, 13.43, 23.678], [3.96, 17.314, 15.586], [1.608, 20.133, 18.1], [3.588, 20.04, 20.274], [5.502, 18.39, 21.604], [3.486, 17.102, 22.874], [2.001, 1.742, 13.84], [-0.015, 0.16, 14.0], [2.01, 5.681, 13.959], [-0.008, 3.998, 13.942], [2.035, 9.651, 13.854], [-0.005, 7.778, 13.808], [2.021, 13.63, 13.863], [0.014, 11.628, 13.842], [0.025, 15.62, 13.841], [2.008, -0.032, 12.458], [2.012, 15.516, 12.564], [2.009, 3.853, 12.594], [-0.008, 1.909, 12.543], [2.017, 7.757, 12.546], [-0.001, 5.797, 12.562], [2.018, 11.638, 12.558], [0.004, 9.708, 12.511], [0.003, 13.587, 12.545], [0.0, 15.503, 11.074], [2.014, 13.565, 11.074], [2.014, 1.938, 11.074], [0.0, 0.0, 11.074], [2.014, 5.814, 11.074], [0.0, 3.876, 11.074], [2.014, 9.69, 11.074], [0.0, 7.752, 11.074], [0.0, 11.627, 11.074], [0.0, 13.565, 9.725], [2.014, 11.627, 9.725], [2.014, 0.0, 9.725], [2.014, 15.503, 9.725], [2.014, 3.876, 9.725], [0.0, 1.938, 9.725], [2.014, 7.752, 9.725], [0.0, 5.814, 9.725], [0.0, 9.69, 9.725], [0.0, 11.627, 8.221], [2.014, 9.69, 8.221], [0.0, 15.503, 8.221], [2.014, 13.565, 8.221], [2.014, 1.938, 8.221], [0.0, 0.0, 8.221], [2.014, 5.814, 8.221], [0.0, 3.876, 8.221], [0.0, 7.752, 8.221], [0.0, 9.69, 6.967], [2.014, 7.752, 6.967], [0.0, 13.565, 6.967], [2.014, 11.627, 6.967], [2.014, 0.0, 6.967], [2.014, 15.503, 6.967], [2.014, 3.876, 6.967], [0.0, 1.938, 6.967], [0.0, 5.814, 6.967]]}}, {"contact_thickness": "7 planes", "contact_strains": [0.0089, -0.0291], "area_A2": 70.25, "weight": 0.5, "values": {"electron_barrier_eV": 0.164, "hole_barrier_eV": 1.374, "work_function_of_slab_underside_eV": 4.186, "vacuum_level_change_on_adding_sheet_eV": 1.003, "rigid_work_of_separation_J_per_m2": 5.107, "spacing_between_outer_planes_A": 1.686}, "largest_force_eV_per_A": 0.032, "structure_from_learned_potential": {"cell_A": [[4.028, 0.0, 0.0], [-2.014, 17.441, 0.0], [0.0, 0.0, 32.284]], "symbols": ["Se", "In", "Se", "In", "Se", "Se", "In", "Se", "In", "Se", "Se", "In", "Se", "In", "Se", "Se", "In", "Se", "In", "Se", "Se", "In", "Se", "In", "Se", "Cr", "Cr", "Cr", "Cr", "Cr", "Cr", "Cr", "Cr", "Cr", "Cr", "Cr", "Cr", "Cr", "Cr", "Cr", "Cr", "Cr", "Cr", "Cr", "Cr", "Cr", "Cr", "Cr", "Cr", "Cr", "Cr", "Cr", "Cr", "Cr", "Cr", "Cr", "Cr", "Cr", "Cr", "Cr", "Cr", "Cr", "Cr", "Cr", "Cr", "Cr", "Cr", "Cr", "Cr", "Cr", "Cr", "Cr", "Cr", "Cr", "Cr", "Cr", "Cr", "Cr", "Cr", "Cr", "Cr", "Cr", "Cr", "Cr", "Cr", "Cr", "Cr", "Cr"], "positions_A": [[1.991, 7.623, 16.695], [0.491, 9.154, 18.837], [0.695, 9.697, 21.439], [2.675, 8.306, 22.933], [0.652, 7.218, 24.42], [2.706, 10.716, 17.576], [2.327, 15.615, 20.324], [2.56, 13.556, 21.922], [4.752, 11.799, 23.343], [2.738, 10.538, 24.492], [0.08, 13.531, 16.804], [2.052, 15.548, 17.56], [0.373, 17.152, 21.047], [2.652, 14.973, 24.165], [0.639, 13.771, 25.284], [4.008, 17.765, 16.93], [0.944, 19.71, 19.615], [2.794, 20.178, 21.897], [4.718, 18.866, 23.448], [2.669, 17.502, 24.666], [-0.104, 21.386, 16.99], [2.553, 23.653, 19.612], [0.508, 23.409, 21.371], [2.816, 22.156, 23.762], [0.784, 21.037, 25.056], [1.942, 2.073, 15.307], [-0.02, 0.069, 15.402], [1.949, 5.679, 15.269], [-0.076, 3.874, 15.434], [2.086, 9.722, 15.408], [-0.007, 7.663, 15.307], [2.061, 13.602, 15.342], [-0.089, 11.521, 15.443], [0.036, 15.635, 15.382], [2.014, 0.02, 13.948], [2.032, 15.514, 14.021], [1.994, 3.878, 13.88], [-0.013, 1.949, 14.038], [2.007, 7.748, 13.961], [-0.015, 5.793, 14.013], [2.026, 11.623, 14.034], [0.006, 9.684, 14.039], [0.028, 13.558, 14.007], [0.0, 15.503, 12.562], [2.014, 13.565, 12.562], [2.014, 1.938, 12.562], [0.0, 0.0, 12.562], [2.014, 5.814, 12.562], [0.0, 3.876, 12.562], [2.014, 9.69, 12.562], [0.0, 7.752, 12.562], [0.0, 11.627, 12.562], [0.0, 13.565, 11.122], [2.014, 11.627, 11.122], [2.014, 0.0, 11.122], [2.014, 15.503, 11.122], [2.014, 3.876, 11.122], [0.0, 1.938, 11.122], [2.014, 7.752, 11.122], [0.0, 5.814, 11.122], [0.0, 9.69, 11.122], [0.0, 11.627, 9.729], [2.014, 9.69, 9.729], [0.0, 15.503, 9.729], [2.014, 13.565, 9.729], [2.014, 1.938, 9.729], [0.0, 0.0, 9.729], [2.014, 5.814, 9.729], [0.0, 3.876, 9.729], [0.0, 7.752, 9.729], [0.0, 9.69, 8.194], [2.014, 7.752, 8.194], [0.0, 13.565, 8.194], [2.014, 11.627, 8.194], [2.014, 0.0, 8.194], [2.014, 15.503, 8.194], [2.014, 3.876, 8.194], [0.0, 1.938, 8.194], [0.0, 5.814, 8.194], [0.0, 7.752, 7.0], [2.014, 5.814, 7.0], [0.0, 11.627, 7.0], [2.014, 9.69, 7.0], [0.0, 15.503, 7.0], [2.014, 13.565, 7.0], [2.014, 1.938, 7.0], [0.0, 0.0, 7.0], [0.0, 3.876, 7.0]]}, "structure_after_dft": {"cell_A": [[4.028, 0.0, 0.0], [-2.014, 17.441, 0.0], [0.0, 0.0, 32.284]], "symbols": ["Se", "In", "Se", "In", "Se", "Se", "In", "Se", "In", "Se", "Se", "In", "Se", "In", "Se", "Se", "In", "Se", "In", "Se", "Se", "In", "Se", "In", "Se", "Cr", "Cr", "Cr", "Cr", "Cr", "Cr", "Cr", "Cr", "Cr", "Cr", "Cr", "Cr", "Cr", "Cr", "Cr", "Cr", "Cr", "Cr", "Cr", "Cr", "Cr", "Cr", "Cr", "Cr", "Cr", "Cr", "Cr", "Cr", "Cr", "Cr", "Cr", "Cr", "Cr", "Cr", "Cr", "Cr", "Cr", "Cr", "Cr", "Cr", "Cr", "Cr", "Cr", "Cr", "Cr", "Cr", "Cr", "Cr", "Cr", "Cr", "Cr", "Cr", "Cr", "Cr", "Cr", "Cr", "Cr", "Cr", "Cr", "Cr", "Cr", "Cr", "Cr"], "positions_A": [[2.018, 7.605, 16.674], [0.465, 9.424, 18.707], [0.677, 9.732, 21.36], [2.674, 8.332, 22.807], [0.65, 7.117, 24.18], [2.568, 10.827, 17.677], [2.33, 15.546, 20.184], [2.541, 13.424, 21.808], [4.691, 11.822, 23.302], [2.679, 10.498, 24.437], [0.117, 13.5, 16.92], [2.044, 15.563, 17.409], [0.342, 16.918, 21.189], [2.606, 14.946, 23.984], [0.587, 13.807, 25.183], [4.073, 17.736, 16.908], [0.724, 19.604, 19.688], [2.698, 20.129, 21.891], [4.569, 18.753, 23.439], [2.536, 17.441, 24.664], [-0.086, 21.405, 17.087], [2.611, 24.239, 19.67], [0.599, 23.367, 21.088], [2.661, 21.999, 23.794], [0.648, 20.931, 25.098], [1.967, 2.166, 15.342], [0.028, 0.055, 15.35], [2.1, 5.63, 15.314], [-0.027, 3.76, 15.485], [2.207, 9.739, 15.396], [-0.001, 7.687, 15.31], [2.074, 13.594, 15.324], [-0.257, 11.58, 15.41], [-0.067, 15.578, 15.374], [2.018, 0.036, 14.003], [2.025, 15.524, 14.016], [2.007, 3.88, 13.887], [-0.01, 1.96, 13.986], [2.018, 7.726, 14.004], [-0.0, 5.783, 14.001], [2.013, 11.627, 13.99], [-0.003, 9.676, 13.999], [0.008, 13.568, 14.006], [0.0, 15.503, 12.564], [2.014, 13.565, 12.564], [2.014, 1.938, 12.564], [0.0, 0.0, 12.564], [2.014, 5.814, 12.564], [0.0, 3.876, 12.564], [2.014, 9.69, 12.564], [0.0, 7.752, 12.564], [0.0, 11.627, 12.564], [0.0, 13.565, 11.147], [2.014, 11.627, 11.147], [2.014, 0.0, 11.147], [2.014, 15.503, 11.147], [2.014, 3.876, 11.147], [0.0, 1.938, 11.147], [2.014, 7.752, 11.147], [0.0, 5.814, 11.147], [0.0, 9.69, 11.147], [0.0, 11.627, 9.748], [2.014, 9.69, 9.748], [0.0, 15.503, 9.748], [2.014, 13.565, 9.748], [2.014, 1.938, 9.748], [0.0, 0.0, 9.748], [2.014, 5.814, 9.748], [0.0, 3.876, 9.748], [0.0, 7.752, 9.748], [0.0, 9.69, 8.274], [2.014, 7.752, 8.274], [0.0, 13.565, 8.274], [2.014, 11.627, 8.274], [2.014, 0.0, 8.274], [2.014, 15.503, 8.274], [2.014, 3.876, 8.274], [0.0, 1.938, 8.274], [0.0, 5.814, 8.274], [0.0, 7.752, 7.008], [2.014, 5.814, 7.008], [0.0, 11.627, 7.008], [2.014, 9.69, 7.008], [0.0, 15.503, 7.008], [2.014, 13.565, 7.008], [2.014, 1.938, 7.008], [0.0, 0.0, 7.008], [0.0, 3.876, 7.008]]}}], "notes_on_the_results": {"notes": ["in the second cell, the atoms of the sheet's lowest plane lie from 1.31 to 2.31 Å over the contact's top plane, and the barriers are means over places that differ by up to 0.17 eV", "the sheet is polar, so its ionisation energy and affinity are those of the side that faces the contact; on the free sheet's far side the vacuum level differs from that side's by +1.36 eV, in r²SCAN", "a bond in the sheet has changed by over 10%, so the barriers only say where the free sheet's edges would lie"]}, "run_times": ["starting structure from the learned potential PET-MAD, 2 runs (79 to 88 atoms): 107 to 122 s each on 16 vCPUs (AMD EPYC).", "r²SCAN+rVV10 relaxation in our DFT code, 3 runs (79 to 88 atoms): 2,153 to 5,810 s each on 16 vCPUs (AMD EPYC, Intel Xeon).", "r²SCAN+rVV10 single point in our DFT code, 2 runs (79 to 88 atoms): 99 to 127 s each on 60 vCPUs (AMD EPYC).", "r²SCAN+rVV10 single points on the whole and its two parts in our DFT code, 2 runs (79 to 88 atoms): 565 to 611 s each on 16 vCPUs (AMD EPYC, Intel Xeon)."]}